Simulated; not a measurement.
{"formula": "MnNiIr2", "space_group": "I4/mmm", "property": "optical response and colour of a metal", "method": {"name": "r²SCAN", "program": "dft", "known_error": "In our tests on 21 metals, its reflectance near 633 nm missed the measured one by 4 percentage points in the median, but by 19 to 28 in copper, TiN and AuAl₂, and in an earlier test by 38 in VN."}, "notes": ["The spectrum is that of independent particles, without local fields or spin–orbit coupling. The free electrons' damping isn't calculated, but taken as 0.1 eV. The transitions between bands are smeared by 0.1 eV, and their lifetimes, which would smooth peaks and dips, are left out.", "A reflectance is a flat surface's at normal incidence, and the colour is that of its mirror reflection in daylight. They and ε are means over polarisations. The film is free-standing and has that mean ε, and the sunlight is AM1.5G. The sphere is far smaller than the wavelength, and a value for a range is a mean over photon energy. The dip is the lowest clear local minimum from 390 to 750 nm, and its place is only rough.", "These are the figures of the magnetic order that is given, and can change much with that order. The plasma energy and colour can be far off if the moments are false.", "The lowest plasmon is taken as the first energy at which ε₁ rises through zero with an ε₂ under 2, or under 5 if that zero is sharp.", "The remaining notes are on the crystal's structure and ground state.", "r²SCAN can give a metal moments that are too large, or that the real one lacks, and can choose the wrong order."], "structure": {"cell": {"a": 3.795, "c": 7.251}, "sites": [["Mn", "2a", 0, 0, 0], ["Ni", "2b", 0, 0, 0.5], ["Ir", "4d", 0, 0.5, 0.25]], "relaxed_in": "r²SCAN", "starting_structure": "a calculated one from the Alexandria database"}, "values": {"unscreened_plasma_energy_of_free_electrons_eV": 5.08, "least_unscreened_plasma_energy_over_polarisations_eV": 3.81, "polarisation_of_plasmon_and_onset": "across c", "lowest_plasmon_eV": null, "interband_onset_eV": null, "reflectance_percent": {"450 nm": 66, "550 nm": 66, "633 nm": 70, "650 nm": 71}, "permittivity_at_633_nm": {"ε1": -15, "ε2": 30}, "dip_in_reflectance": {"wavelength_nm": 490, "reflectance_percent": 63}, "interband_ε2": {"0.5 eV": 191, "0.75 eV": 97, "1 eV": 62, "1.25 eV": 49, "1.5 eV": 41, "2 eV": 29, "3 eV": 20, "5 eV": 6.1}, "plasmonic_quality_−ε1/ε2_at_633_nm": 0.48, "colour_CIELAB": {"L*": 85, "a*": 3, "b*": 1, "C*": 3}, "sunlight_absorbed_by_an_opaque_piece_percent": 28, "daylight_through_a_10_nm_film_percent": 15, "width_of_hyperbolic_range_eV": 0.0, "absorption_of_a_small_sphere_in_water_um2_per_um3": {"400 to 700 nm": 9.7, "700 to 1350 nm": 2.6}, "mean_interband_ε2_from_800_to_2500_nm": 75}, "ground_state": {"method": "r²SCAN", "program": "dft", "energy_above_hull_meV_per_atom": 51, "magnetic_order": "antiferromagnetic"}, "notes_on_the_results": {"notes": ["The free electrons' plasma energy is 5.08 eV (5.6 across c and 3.8 along c). The plasmon is given for light polarised across c, where the crystal conducts best. That polarisation's ε₁ first rises through zero at 10.93 eV, but with an ε₂ of 2.8 that is too damped to count as a plasmon. With such a loss a zero counts only if its width is under a fifth of its energy, and this one's width is more than that energy. That polarisation has no plasmon up to 24 eV.", "For light polarised across c, the ε₂ of the transitions between bands is already over 1 at 0.3 eV, the lowest energy that is looked at, so no onset is given.", "At 633 nm, depending on the polarisation, it reflects 72% across c and 68% along c, a contrast of 4 points.", "The absorption of a small sphere of it in water has no strong, clear peak between 0.5 and 5 eV, but rises to 83 μm² per μm³ by 5 eV. The sphere's plasmon needs ε₁ near −3.5 and a small ε₂."]}, "run_times": {"this_property": ["r²SCAN single point with independent-particle optics (8 atoms, 810 k-points, 405-point k-mesh for the optics, 143 bands, k·p interpolation between the k-points, spin-polarised): 6.7 min on 4 vCPUs (Intel Xeon)."]}}